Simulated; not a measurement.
{"formula": "PtI4", "space_group": "Pbca", "property": "effective masses", "method": {"name": "r²SCAN+rVV10 without spin–orbit coupling or phonons, as the bare bands' conductivity masses, averaged over each edge's carriers at 300 K", "program": "The DFT code and BoltzTraP2 26.3.1", "known_error": "In our tests against HSE06 with spin–orbit coupling, r²SCAN's mean masses were 8% off for the electrons of 12 semiconductors and 13% off for the holes of nine, which were mostly too light."}, "notes": ["A carrier's mass is the harmonic mean over directions.", "The distance to the next band is the least at one k-point, among the states within 0.1 eV of the edge.", "Spin–orbit coupling on its heavy atoms can change the masses markedly.", "Coordinates of k are in the reciprocal axes of the conventional cell.", "The remaining notes are on the crystal's structure and ground state.", "With spin–orbit coupling a gap in r²SCAN+rVV10 is usually too narrow, so it needn't be nearer the real one than the gap without."], "caution": "Some of these results are doubtful; see the notes after them.", "structure": {"cell": {"a": 6.896, "b": 12.919, "c": 15.662}, "sites": [["Pt", "8c", 0.0905, 0.1675, 0.1886], ["I", "8c", 0.0634, 0.7107, 0.9327], ["I", "8c", 0.0875, 0.717, 0.6916], ["I", "8c", 0.2261, 0.55, 0.3165], ["I", "8c", 0.252, 0.545, 0.0709]], "relaxed_in": "r²SCAN+rVV10", "starting_structure": "a measured one from the Crystallography Open Database"}, "values": {"electron_mass_mₑ": 3.0, "electron_masses_by_direction_mₑ": {"along b": 2.4, "along c": 2.4, "along a": 5.7}, "electron_density_of_states_mass_mₑ": 8.1, "effective_density_of_conduction_states_at_300_K_per_cm3": 5.8e+20, "conduction_bottom_at": "near k = (0.35, 0.33, 0)", "distance_to_the_next_conduction_band_eV": 0.0, "hole_mass_mₑ": 2.3, "hole_masses_by_direction_mₑ": {"along c": 1.6, "along a": 2.5, "along b": 3.4}, "hole_density_of_states_mass_mₑ": 2.2, "effective_density_of_valence_states_at_300_K_per_cm3": 8.3e+19, "valence_top_at": "Γ", "distance_to_the_next_valence_band_eV": 0.0}, "ground_state": {"method": "r²SCAN+rVV10", "program": "dft", "energy_above_hull_meV_per_atom": 0, "magnetic_order": "none"}, "notes_on_the_results": {"notes": ["With spin–orbit coupling the conduction bottom is at Γ, so the electrons' masses may differ from these.", "The remaining notes are on the crystal's structure and ground state.", "Learned potentials relaxed some other structures of this formula and put them higher, and DFT didn't calculate them, so one may still be lower.", "The ground state's band edges weren't searched for again with spin–orbit coupling, so its gap with that may be too wide.", "In our tests on compounds of Rh, Ir, Pd, Pt or Au with oxygen or a halogen, so narrow a gap in r²SCAN+rVV10 was typically 45 to 65% narrower than HSE06's, which may itself be too wide."]}, "run_times": {"this_property": ["r²SCAN+rVV10 single point with band energies, 7 runs (40 atoms, 16 k-points): from 30 s (bands at 2 k-points) to 12 min (bands at 320 k-points) on 16 vCPUs (Intel Xeon), summing to 45 min.", "BoltzTraP2, band interpolation and Boltzmann transport (40 atoms, 28 bands, 582 irreducible k-points): 7 s on 4 vCPUs (Intel Xeon).", "Together these used 12 vCPU-hours."]}}